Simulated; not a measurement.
{"formula": "RbLi2F3", "space_group": "I4/mmm", "property": "spin–orbit splittings at the band edges", "method": {"name": "r²SCAN with spin–orbit coupling", "program": "dft", "known_error": "In our tests on 11 semiconductors with no atom heavier than tellurium, r²SCAN's split-off energies were typically 5% under the measured ones (in Carrier and Wei, arXiv:cond-mat/0403409), while its gaps are usually too narrow, and its spin splittings have had only one test against measurement (Sakano et al., arXiv:1205.3005)."}, "notes": ["The bands, and so the gap, were made self-consistent with spin–orbit coupling, with no atom moved.", "The crystal has an inversion, which with time reversal keeps every level twofold, so no band's spins are split.", "Coordinates of k are in the reciprocal axes of the conventional cell.", "The remaining notes are on the crystal's structure and ground state.", "The gap of a halide in r²SCAN is typically 25 to 35% too narrow, by our tests."], "values": {"r²SCAN_gap_without_the_coupling_eV": 8.24, "r²SCAN_gap_with_the_coupling_eV": 8.24, "valence_top_at": "zone-boundary point k = (0.5, 0.5, 0)", "conduction_bottom_at": "Γ", "valence_spin_splitting_meV": 0, "valence_spin_splitting_coefficient_α_eV_Å": 0, "conduction_spin_splitting_meV": 0, "conduction_spin_splitting_coefficient_α_eV_Å": 0}, "structure": {"cell": {"a": 3.858, "c": 9.776}, "sites": [["Rb", "2a", 0, 0, 0], ["Li", "4e", 0, 0, 0.3077], ["F", "2b", 0, 0, 0.5], ["F", "4d", 0, 0.5, 0.25]], "relaxed_in": "r²SCAN", "starting_structure": "a calculated one from the Alexandria database"}, "ground_state": {"method": "r²SCAN", "program": "dft", "energy_above_hull_meV_per_atom": 17, "magnetic_order": "none"}, "notes_on_the_results": {"notes": ["Without the coupling, neither edge is a threefold level that lies clear of the other bands, so no split-off energy is given."]}, "run_times": {"this_property": ["r²SCAN+SOC single point with band energies (6 atoms, 147 k-points, with a search for the band edges over many further k-points): 7 s on 16 vCPUs (Intel Xeon)."]}}